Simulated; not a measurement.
{"formula": "Na3BP2", "space_group": "P2_1/c", "property": "point defect", "of": {"defect": "B on P's site", "site": ["P", "4e", 0.4475, 0.0605, 0.732]}, "method": {"name": "HSE06 supercell at one k-point, with the atoms held where r²SCAN left them after a search in PBEsol, and corrected for its size", "program": "VASP 6.6.1, with our DFT code for the band gap and the permittivities, and pydefect 0.10.1 for the correction", "known_error": "This sort of defect wasn't checked systematically, but donors' levels deeper than 0.1 eV were 0.3 eV from measured ones on average, and anion vacancies' 0.5 eV; it binds localised holes less deeply than our study in r²SCAN, by up to 2 eV in the widest gaps."}, "notes": ["VASP then ran HSE06 on six of the defect's structures and on the perfect cell, with the atoms held. Those are the states that were stable in r²SCAN or might become so, and the hybrid hasn't tested any other charge. The valence-band top is the perfect cell's highest level, moved by r²SCAN's step from its k-point to the true top, and the gap of 2.6 eV is HSE06's by our DFT code.", "Each charge's spin was chosen at a k-point that splits degenerate levels, and in PBEsol unless another came close there, so a higher one may be the true one. Only the nearest neighbours are listed, so longer bonds may be left out.", "The remaining notes are on the crystal's structure and ground state.", "The gap in r²SCAN is typically 20 to 30% too narrow, by our tests."], "caution": "Some of these results are doubtful; see the notes after them.", "values": {"host_band_gap_eV": 2.61, "stable_charges": [0, -1, -2], "transition_levels": [{"charges": "0/-1", "above_valence_band_eV": 1.35, "below_conduction_band_eV": 1.26}, {"charges": "-1/-2", "above_valence_band_eV": 2.0, "below_conduction_band_eV": 0.61}]}, "structure": {"cell": {"a": 6.97, "b": 9.227, "c": 9.112, "beta": 110.91}, "sites": [["Na", "4e", 0.2226, 0.0258, 0.3898], ["Na", "4e", 0.2417, 0.0676, 0.9761], ["Na", "4e", 0.2628, 0.7144, 0.1823], ["B", "4e", 0.226, 0.1715, 0.6821], ["P", "4e", 0.002, 0.7241, 0.3644], ["P", "4e", 0.4475, 0.0605, 0.732]], "relaxed_in": "r²SCAN", "starting_structure": "a measured one from the Crystallography Open Database"}, "ground_state": {"method": "r²SCAN", "program": "our DFT code", "energy_above_hull_meV_per_atom": 6, "magnetic_order": "none"}, "notes_on_the_results": {"notes": ["Charges from +2 to −2 were calculated, in a supercell of 72 atoms whose images lie 11.6 Å apart. There, at one mean-value k-point, away from Γ, VASP relaxed 15 defect structures with PBEsol, and then, with r²SCAN, the best at each charge that the defect held. A relaxation stops, often at its first step in the second functional, once it is predicted to gain under 4 meV more in the first or 8 meV in the second, and that gain is counted. One that runs out of steps may have up to 50 meV left. The size correction (after Kumagai and Oba) uses a static permittivity of 7.0 to 12.3 by axis. Of two sites it is on the one that is lowest at a charge of −2, by 0.00 eV in PBEsol. Its other charges were started only there, and on another site its levels may differ.", "As the Fermi level rises through the gap, the defect's charge goes from 0 to −1, then −2. (0/−1) lies 1.35 eV above the valence-band top and 1.26 eV below the conduction-band bottom. (−1/−2) lies 2.00 eV above the valence-band top and 0.61 eV below the conduction-band bottom. No positive state was found to be stable in the gap (though the crossing (+1/0) lies only 0.03 eV inside the valence band).", "Counting from the valence-band top, the study from r²SCAN's energies, in the same gap, has (+1/0) at 0.03 eV; (0/−1) unsettled at 1.22 eV; (−1/−2) at 2.18 eV. That study's energy at a charge of −1 isn't plain r²SCAN's, whose self-interaction tends to spread a carrier. The trapped hole's energy is taken from its orbital, as calculated in the same structure without that carrier.", "At a charge of −2, it has 1 B at 1.54 Å, where P had 1 B at 1.77 Å. At a charge of −1, with one unpaired electron and 70% of the atoms' spin on one B and one P, it has 1 B at 1.55 Å, where P had 1 B at 1.77 Å. At a charge of 0, with two unpaired electrons and 78% of the atoms' spin on one B and one P, it has 1 B at 1.58 Å, where P had 1 B at 1.77 Å.", "With self-interaction taken out, the study in r²SCAN traps a hole 2.18 eV from the valence-band top, at a charge of −1. Methods can differ by half an eV or more on such a carrier, even on one structure.", "HSE06 often makes so wide a gap too narrow, by a few tenths of an eV or, in the widest, by over 2 eV, so levels may lie further from one edge or both than is given, and one just inside the true gap may be missed.", "The remaining notes are on the crystal's structure and ground state.", "An estimate puts this formula's other structure higher. It rests on a stored DFT result in our DFT code's r²SCAN+rVV10, shifted by a fit to the scale of our DFT code's r²SCAN. Only the shift depends on a structure that a learned potential relaxed."]}, "run_times": {"this_property": ["Our DFT code, r²SCAN single point (24 atoms, 20 k-points): 23 s on 4 vCPUs (AMD EPYC 7R43).", "Our DFT code, HSE06 single point with band energies (24 atoms, 20 k-points, bands at 4 k-points): 3.0 min on 32 vCPUs (Intel Xeon).", "Our DFT code, r²SCAN single point with band energies (24 atoms, 40 k-points, bands at 4 k-points): 9 s on 16 vCPUs (AMD EPYC).", "Our DFT code, r²SCAN DFPT Γ-point phonons, permittivity and Born charges with their ground state (24 atoms, 24 k-points, further k-points of its own for the field's response): 60 s on 16 vCPUs (AMD EPYC).", "pydefect, finite-size charge corrections, 26 runs: 2 to 4 s each on 4 vCPUs (AMD EPYC), summing to 59 s.", "Its runs, timed or not, include those on the perfect crystal, and the semilocal search for the defect's structures."]}}